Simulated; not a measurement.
{"material": "amorphous SiO₂/largely crystalline HfO₂ with an oxide layer of 50% Sm and 50% Ti", "family": "dipole layers between amorphous silica and largely crystalline hafnia", "design": {"dopant": "Ti", "codopant": "Sm", "share": 50}, "added_cations_1e14_per_cm2": {"Sm": 3.63, "Ti": 3.63}, "method": "Learned potentials made this structure. NEP89 quenched the two films, and PET-MAD relaxed them, and then, with every mass set to 25 u, melted the middle of the stack at 5000 K, held it at 3200 K for 4.5 ps, cooled it to 1400 K in 9 ps and then to 100 K, and relaxed it. r²SCAN in our DFT code at 500 eV (PAW, Γ point, dipole correction) then relaxed it for up to 12 steps, towards 0.12 eV/Å. Atoms tagged 0 stayed where the potentials put them, and those tagged 2 moved as one body. The undoped stacks' and crystalline oxides' values were calculated beforehand in our DFT code, with the same PAW files. A threshold shift is the vacuum step of a blank, which is the same stack with a layer of HfO₂, less this stack's. The learned potential is poor for open 4f shells, so it melted Y in place of Sm, and only the DFT relaxation tells the two apart. There Sm is trivalent, with its 4f electrons held in the core, so their levels are left out of the gap.", "check_against_measurements": "This method missed its check: for six elements, differences between mean shifts were 0.32 V off, where 0.25 was allowed and predicting no change gives 0.44. That supports a large change's direction, and not its size. The other quantities are unchecked. No measured shift was compared for Sm. Measured with Ti alone, in other stacks: about +0.25 V for 1 nm of its oxide (Maeng et al., Applied Physics Letters 96, 082905, 2010).", "limits": "There is no silicon channel, gate metal or fixed charge, and the layer was put at the interface by hand. The potentials have no explicit long-range electrostatics. PET-MAD's energies favour large dipoles more than r²SCAN's do, so it probably exaggerates differences between layers. The slab's free faces can set its gap. The melt's height is fixed by an assumed volume for each oxide, which the added thickness mostly repeats.", "note": "This is one small glass. Its step scatters from glass to glass by 0.6 to 1.2 V, depending on the layer, so only the mean of many is a prediction. A state's shares are as our DFT code divides it among the atoms, and another division would give other shares.", "caution": "Some of these results are doubtful; see the notes after them.", "zero_of_the_shifts": "The blank only adds HfO₂ to HfO₂, which should shift nothing, yet its vacuum step lies 0.26 ± 0.05 V from that of the stack with no layer, for an unknown cause. So the zero of these shifts is unsure by about that much, and those from the blank were mostly more negative than the measured ones. This layer's mean shift is negative from the blank and positive from the stack with no layer, so the calculation doesn't show which way it moves a threshold.", "threshold_shift_of_all_cells_V": {"mean": -0.202, "standard_error": 0.065, "cells": 126, "mean_from_the_stack_with_no_layer": 0.062}, "r2SCAN": {"vacuum_step_hafnia_less_silica_eV": -0.11, "slab_gap_eV": 2.352, "highest_filled_state_shares": {"O": 0.95, "Si": 0.0, "Hf": 0.04, "Sm": 0.0, "Ti": 0.0}, "lowest_empty_state_shares": {"O": 0.23, "Si": 0.0, "Hf": 0.04, "Sm": 0.0, "Ti": 0.73}, "threshold_shift_V": -1.534, "largest_force_left_eV_per_angstrom": 0.058, "dopants": {"Sm": {"effective_coordination_number": 5.06, "oxygen_bond_angstrom": 2.324, "share_of_its_oxygens_on_Si": 0.2, "share_of_its_oxygens_on_Hf": 0.75}, "Ti": {"effective_coordination_number": 4.53, "oxygen_bond_angstrom": 1.87, "share_of_its_oxygens_on_Si": 0.32, "share_of_its_oxygens_on_Hf": 0.79}}, "Si_O_Si_bridges": 43, "oxygens_on_one_Si": 10, "O_O_bonds": 0}, "structure_from_the_learned_potentials": {"cell_angstrom": [10.5, 10.5, 29.0], "elements": "O O O O O O Si Si Si O O O Si O Si Si Si Si O O O O O Si O O O Si O O Si O O O Si O O O Si O O Si O O O O O Si Si O Si O O O O O Si O O Si O Si O Si Si Si O O Si O O O O Hf Hf O Hf Hf O O Hf O O O Hf O O O O O O O Hf O Hf O O O O O Hf Hf O O O Hf Hf Hf O Hf O Hf O O O Hf O Hf O O O O O Hf O O O O O Hf O O Hf O Hf O O O Hf O O Hf Hf O O O O O O Sm Ti O Ti O Ti O O O O O Ti O Sm O Sm Sm", "tags": "1100110000001101000110000111010110110110110000010000101110000101010101111222211212222121212221212122212221121111211212122121111222121111111122121111111111111111111111", "positions_angstrom": [[0.083, 5.568, 12.244], [0.918, 3.425, 11.057], [2.245, 6.961, 5.91], [9.739, 0.756, 5.123], [1.568, 0.851, 10.974], [7.21, 10.386, 10.086], [4.377, 3.445, 6.691], [8.325, 4.834, 6.472], [2.793, 5.748, 6.838], [3.972, 4.904, 6.059], [1.731, 2.239, 8.761], [9.006, 8.667, 5.451], [4.294, 8.952, 15.655], [3.419, 9.625, 12.619], [6.05, 4.673, 8.699], [7.878, 0.647, 11.353], [5.438, 9.182, 6.528], [8.047, 7.608, 6.248], [8.058, 1.578, 6.894], [3.389, 2.636, 11.004], [3.797, 7.852, 10.453], [2.16, 9.079, 7.661], [0.265, 2.458, 6.7], [9.608, 6.411, 8.483], [4.755, 3.789, 8.252], [6.882, 3.863, 9.798], [5.738, 8.39, 12.104], [0.324, 10.316, 11.09], [3.973, 8.956, 5.852], [8.045, 4.669, 11.968], [6.451, 1.424, 6.772], [3.504, 5.251, 10.412], [0.593, 3.538, 13.787], [10.213, 9.863, 7.33], [9.101, 5.905, 11.634], [2.695, 4.483, 12.686], [1.187, 9.284, 5.253], [5.633, 6.128, 9.302], [3.799, 4.154, 11.526], [9.506, 5.06, 7.584], [9.301, 6.076, 10.029], [1.048, 4.279, 12.457], [5.422, 9.258, 8.171], [1.712, 4.614, 7.31], [3.032, 2.526, 6.578], [6.487, 8.022, 6.121], [5.645, 2.652, 6.06], [4.072, 6.523, 9.579], [9.346, 2.083, 6.034], [3.34, 6.514, 8.151], [2.411, 8.58, 6.125], [6.914, 4.845, 7.318], [7.65, 10.343, 12.778], [8.411, 7.38, 7.857], [0.431, 9.386, 9.791], [9.462, 0.7, 11.081], [1.875, 2.301, 10.377], [0.404, 7.352, 8.254], [8.251, 6.157, 5.535], [1.647, 2.975, 7.332], [6.047, 0.08, 5.968], [4.398, 9.014, 11.443], [5.942, 1.275, 8.305], [6.899, 3.681, 11.397], [10.173, 9.781, 5.709], [5.806, 10.435, 9.243], [8.738, 3.546, 5.55], [4.71, 10.314, 10.454], [0.667, 8.96, 8.274], [5.908, 1.434, 14.386], [0.463, 9.422, 12.421], [2.51, 8.96, 17.777], [2.268, 1.771, 17.596], [2.009, 4.385, 22.344], [9.006, 4.379, 22.35], [0.257, 0.244, 22.053], [0.262, 6.969, 23.446], [7.437, 8.105, 19.721], [5.478, 3.952, 20.076], [7.26, 5.494, 22.066], [7.264, 8.365, 13.373], [7.26, 0.245, 22.06], [5.512, 5.825, 23.877], [0.242, 2.965, 21.862], [3.758, 1.716, 23.445], [0.937, 9.209, 15.342], [2.007, 0.576, 23.863], [6.89, 4.316, 17.901], [5.506, 3.013, 23.83], [9.041, 7.1, 19.213], [2.017, 8.269, 23.809], [3.776, 8.218, 21.857], [0.253, 1.717, 23.445], [9.219, 4.58, 16.129], [3.767, 6.971, 23.445], [1.99, 4.012, 20.114], [9.013, 8.266, 23.823], [7.538, 9.471, 17.922], [2.013, 5.829, 23.869], [2.001, 3.015, 23.812], [5.512, 9.63, 22.341], [0.1, 8.333, 19.64], [9.009, 0.571, 23.87], [3.762, 0.245, 22.051], [5.517, 8.267, 23.82], [7.494, 3.249, 19.631], [5.8, 2.695, 16.003], [5.512, 4.38, 22.353], [5.694, 8.881, 14.783], [3.628, 8.874, 19.562], [5.016, 2.138, 17.754], [10.211, 3.049, 15.445], [5.504, 0.57, 23.868], [8.956, 9.476, 20.257], [5.673, 9.356, 20.002], [7.256, 1.717, 23.452], [1.271, 4.148, 16.585], [9.008, 9.63, 22.343], [1.869, 9.303, 20.296], [9.015, 5.823, 23.874], [3.766, 2.966, 21.864], [3.554, 7.553, 15.597], [3.764, 5.493, 22.061], [5.386, 5.589, 18.76], [6.288, 4.419, 15.239], [6.228, 6.59, 20.109], [10.495, 9.886, 18.193], [9.0, 3.014, 23.828], [7.254, 2.964, 21.867], [2.01, 9.634, 22.337], [8.744, 2.116, 14.361], [0.259, 5.491, 22.06], [7.52, 5.489, 16.245], [3.954, 0.408, 19.267], [5.758, 0.316, 18.404], [1.688, 0.963, 13.891], [3.835, 2.795, 15.263], [5.366, 3.999, 11.986], [1.473, 10.411, 16.871], [9.288, 2.625, 18.583], [0.256, 8.216, 21.86], [7.265, 6.97, 23.452], [8.948, 0.771, 17.975], [7.266, 8.215, 21.862], [6.613, 6.956, 17.461], [3.723, 4.555, 17.704], [0.999, 6.663, 18.801], [7.236, 2.115, 11.644], [7.276, 1.258, 19.308], [3.81, 1.287, 13.584], [7.657, 0.785, 14.622], [8.867, 4.469, 20.287], [6.914, 8.544, 16.365], [10.295, 1.263, 16.46], [2.826, 3.251, 16.749], [7.549, 7.146, 15.082], [7.327, 1.286, 16.551], [3.39, 10.254, 15.294], [8.476, 7.225, 12.315], [3.944, 7.024, 18.77], [1.672, 9.724, 13.787], [5.158, 9.306, 17.056], [2.478, 6.652, 17.242], [8.099, 9.547, 15.181], [0.18, 4.578, 19.15], [3.582, 2.614, 19.676]]}, "structure_after_r2SCAN": {"cell_angstrom": [10.5, 10.5, 29.0], "elements": "O O O O O O Si Si Si O O O Si O Si Si Si Si O O O O O Si O O O Si O O Si O O O Si O O O Si O O Si O O O O O Si Si O Si O O O O O Si O O Si O Si O Si Si Si O O Si O O O O Hf Hf O Hf Hf O O Hf O O O Hf O O O O O O O Hf O Hf O O O O O Hf Hf O O O Hf Hf Hf O Hf O Hf O O O Hf O Hf O O O O O Hf O O O O O Hf O O Hf O Hf O O O Hf O O Hf Hf O O O O O O Sm Ti O Ti O Ti O O O O O Ti O Sm O Sm Sm", "tags": "1100110000001101000110000111010110110110110000010000101110000101010101111222211212222121212221212122212221121111211212122121111222121111111122121111111111111111111111", "positions_angstrom": [[0.116, 5.563, 12.238], [0.964, 3.501, 10.945], [2.245, 6.961, 5.91], [9.739, 0.756, 5.123], [1.592, 0.906, 11.021], [7.26, 10.341, 10.005], [4.377, 3.445, 6.691], [8.325, 4.834, 6.472], [2.793, 5.748, 6.838], [3.972, 4.904, 6.059], [1.731, 2.239, 8.761], [9.006, 8.667, 5.451], [4.195, 8.56, 15.372], [3.351, 9.522, 12.453], [6.05, 4.673, 8.699], [7.908, 0.596, 11.29], [5.438, 9.182, 6.528], [8.047, 7.608, 6.248], [8.058, 1.578, 6.894], [3.418, 2.649, 10.979], [3.778, 7.878, 10.332], [2.16, 9.079, 7.661], [0.265, 2.458, 6.7], [9.608, 6.411, 8.483], [4.755, 3.789, 8.252], [6.872, 3.853, 9.792], [5.763, 8.379, 11.939], [0.337, 10.368, 11.07], [3.973, 8.956, 5.852], [8.11, 4.554, 11.934], [6.451, 1.424, 6.772], [3.544, 5.275, 10.454], [0.443, 3.366, 13.583], [10.213, 9.863, 7.33], [9.134, 5.811, 11.601], [2.676, 4.437, 12.696], [1.187, 9.284, 5.253], [5.646, 6.132, 9.283], [3.815, 4.158, 11.556], [9.506, 5.06, 7.584], [9.334, 6.002, 10.002], [1.035, 4.236, 12.416], [5.422, 9.258, 8.171], [1.712, 4.614, 7.31], [3.032, 2.526, 6.578], [6.487, 8.022, 6.121], [5.645, 2.652, 6.06], [4.087, 6.512, 9.563], [9.346, 2.083, 6.034], [3.34, 6.514, 8.151], [2.411, 8.58, 6.125], [6.914, 4.845, 7.318], [7.729, 10.2, 12.652], [8.411, 7.38, 7.857], [0.48, 9.443, 9.77], [9.483, 0.762, 10.998], [1.901, 2.33, 10.36], [0.404, 7.352, 8.254], [8.251, 6.157, 5.535], [1.647, 2.975, 7.332], [6.047, 0.08, 5.968], [4.401, 8.987, 11.34], [5.942, 1.275, 8.305], [6.909, 3.617, 11.388], [10.173, 9.781, 5.709], [5.831, 10.434, 9.229], [8.738, 3.546, 5.55], [4.736, 10.36, 10.444], [0.667, 8.96, 8.274], [5.978, 1.155, 14.253], [0.426, 9.462, 12.378], [2.381, 8.594, 17.497], [2.098, 1.504, 17.271], [1.783, 4.034, 22.098], [8.78, 4.028, 22.104], [0.031, -0.108, 21.806], [0.036, 6.617, 23.199], [7.229, 7.744, 19.511], [5.298, 3.615, 19.822], [7.034, 5.143, 21.819], [7.261, 8.229, 13.256], [7.034, -0.106, 21.813], [5.285, 5.474, 23.63], [0.015, 2.614, 21.615], [3.532, 1.364, 23.199], [0.846, 9.031, 15.162], [1.781, 0.224, 23.616], [6.715, 3.835, 17.581], [5.28, 2.662, 23.583], [8.844, 6.705, 19.052], [1.791, 7.917, 23.562], [3.55, 7.866, 21.61], [0.027, 1.366, 23.198], [9.326, 4.139, 16.338], [3.541, 6.619, 23.198], [1.758, 3.74, 19.892], [8.787, 7.914, 23.576], [7.367, 9.073, 17.709], [1.787, 5.477, 23.622], [1.775, 2.664, 23.565], [5.286, 9.279, 22.094], [-0.084, 7.984, 19.43], [8.783, 0.219, 23.624], [3.536, -0.106, 21.804], [5.291, 7.916, 23.574], [7.256, 2.811, 19.458], [5.894, 2.472, 15.9], [5.286, 4.028, 22.106], [5.626, 8.295, 14.578], [3.426, 8.446, 19.296], [4.83, 1.741, 17.43], [10.283, 2.706, 15.326], [5.278, 0.219, 23.622], [8.745, 9.17, 19.978], [5.446, 8.982, 19.738], [7.03, 1.365, 23.206], [1.423, 3.904, 16.069], [8.782, 9.278, 22.097], [1.677, 8.926, 20.042], [8.789, 5.472, 23.628], [3.54, 2.615, 21.617], [3.341, 7.238, 15.224], [3.538, 5.141, 21.814], [5.248, 5.245, 18.485], [6.565, 4.082, 14.947], [5.996, 6.25, 19.875], [10.363, 9.516, 18.004], [8.774, 2.662, 23.582], [7.028, 2.612, 21.621], [1.784, 9.283, 22.09], [8.736, 1.969, 14.241], [0.032, 5.14, 21.813], [7.63, 5.138, 16.1], [3.704, -0.011, 18.924], [5.519, -0.078, 18.121], [1.707, 0.919, 14.012], [4.012, 2.669, 14.992], [5.385, 3.967, 11.99], [1.341, 10.115, 16.766], [9.099, 2.148, 18.595], [0.03, 7.865, 21.613], [7.038, 6.619, 23.205], [8.775, 0.358, 17.9], [7.04, 7.863, 21.616], [6.498, 6.507, 17.222], [3.633, 4.15, 17.508], [0.807, 6.411, 18.503], [7.179, 2.028, 11.585], [6.981, 0.843, 19.099], [3.894, 1.188, 13.286], [7.708, 0.58, 14.531], [8.536, 4.147, 20.056], [6.828, 8.114, 16.169], [10.108, 0.928, 16.343], [2.876, 2.902, 16.418], [7.686, 6.832, 14.974], [7.291, 0.989, 16.422], [3.427, 9.937, 15.011], [8.479, 7.133, 12.21], [3.784, 6.62, 18.45], [1.68, 9.668, 13.739], [5.041, 8.864, 16.79], [2.268, 6.202, 16.861], [7.948, 9.27, 15.014], [-0.125, 4.316, 18.921], [3.347, 2.279, 19.4]]}, "notes_on_the_results": {"known_limit": "Where our DFT code holds a lanthanide's 4f shell in the core, it uses pslibrary's PAW files with an added f projector. That projector was set by agreement with VASP, so a repeat in VASP isn't wholly independent. "}, "run_times": ["melt and quench of 2 cells with the learned potential PET-MAD, 64 runs (166 atoms): 2,433 to 7,972 s each on 4 vCPUs (AMD EPYC, Intel Xeon).", "r²SCAN relaxation in our DFT code, 128 runs (166 atoms): 126 to 1,040 s each on 16 vCPUs (AMD EPYC, Intel Xeon).", "HSE06 single point in our DFT code, 4 runs (166 atoms): 474 to 921 s each on 16 vCPUs (AMD EPYC)."]}